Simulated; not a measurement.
{"formula": "Na2CuH3", "space_group": "Cmce", "property": "spin–orbit splittings at the band edges", "method": {"name": "r²SCAN with spin–orbit coupling", "program": "dft", "known_error": "In our tests on 11 semiconductors with no atom heavier than tellurium, r²SCAN's split-off energies were typically 5% under the measured ones (in Carrier and Wei, arXiv:cond-mat/0403409), while its gaps are usually too narrow, and its spin splittings have had only one test against measurement (Sakano et al., arXiv:1205.3005)."}, "notes": ["The bands, and so the gap, were made self-consistent with spin–orbit coupling, with no atom moved.", "The crystal has an inversion, which with time reversal keeps every level twofold, so no band's spins are split.", "Coordinates of k are in the reciprocal axes of the conventional cell.", "The remaining notes are on the crystal's structure and ground state.", "The gap in r²SCAN is typically 20 to 30% too narrow, by our tests."], "caution": "The crystal's structure or ground state is in some doubt; see the notes after the results.", "structure": {"cell": {"a": 5.058, "b": 9.865, "c": 11.423}, "sites": [["Na", "8f", 0, 0.0472, 0.1527], ["Na", "8f", 0, 0.1508, 0.5708], ["Cu", "8f", 0, 0.2462, 0.3298], ["H", "8e", 0.25, 0.303, 0.25], ["H", "8f", 0, 0.0868, 0.366], ["H", "8f", 0, 0.1553, 0.9456]], "relaxed_in": "r²SCAN", "starting_structure": "a guess, made by putting other elements into another crystal's structure, and relaxing or resizing it with learned potentials"}, "values": {"r²SCAN_gap_without_the_coupling_eV": 2.89, "r²SCAN_gap_with_the_coupling_eV": 2.88, "valence_top_at": "Γ", "conduction_bottom_at": "near k = (0.46, 0.27, 0)", "valence_spin_splitting_meV": 0, "valence_spin_splitting_coefficient_α_eV_Å": 0, "conduction_spin_splitting_meV": 0, "conduction_spin_splitting_coefficient_α_eV_Å": 0}, "ground_state": {"method": "r²SCAN", "program": "dft", "energy_above_hull_meV_per_atom": 0, "magnetic_order": "none"}, "notes_on_the_results": {"notes": ["Without the coupling, the valence edge at Γ has three levels within 215 meV. With it, the second pair of levels there lies 131 meV lower than the first, and the third 216 meV lower. The closest fit to one threefold level has a split-off energy of under 1 meV. That doesn't count as a value, since unrelated levels can fit so small an energy by chance.", "Without the coupling, the conduction edge isn't a threefold level that lies clear of the other bands, so it gets no split-off energy.", "The remaining notes are on the crystal's structure and ground state.", "Learned potentials relaxed some other structures of this formula and put them higher, and DFT didn't calculate them, so one may still be lower."]}, "run_times": {"this_property": ["r²SCAN+SOC single point with band energies (24 atoms, 30 k-points, with a search for the band edges over many further k-points): 11 s on 16 vCPUs (AMD EPYC)."]}}